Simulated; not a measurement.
{"formula": "Nb2BS", "space_group": "P6_3/mmc", "property": "relaxed structure and formation energy", "method": {"name": "r²SCAN", "program": "dft", "known_error": "On compounds other than oxides and halides in our tests, it missed measured formation enthalpies by 0.06 eV per atom and volumes by 1.6% on average. Its competing phases and elements may have used one too. Put on one zero, their energies agreed within 0.13 meV per atom in nine of ten, but about one magnetic run in fifty ended in another state."}, "notes": ["A learned potential took the relaxation's first steps, and DFT finished it. No distortion of lower symmetry was looked for, except any that an order of spins or orbitals brings, so the crystal may be unstable against one.", "The hull is built from a list of measured and predicted phases of these elements, in the same method. Most of those were relaxed by a learned potential and then loosely by DFT, which in a few left the potential's cell as it was.", "In our tests the cohesive energies of 22 transition metals missed by 0.4 eV per atom on average, and a compound carries its elements' errors in proportion.", "The states at the Fermi level are averaged over about 0.1 eV.", "The formation energy is relative to bcc Nb, α-rhombohedral B and orthorhombic S₈.", "Our list of phases has no other structure of this formula, so none was compared.", "The relaxed crystal is itself among the listed phases, one from the Materials Project."], "values": {"formation_energy_eV_per_atom": -1.017, "energy_above_hull_meV_per_atom": 0, "cohesive_energy_eV_per_atom": 6.52, "band_gap_eV": 0.0, "states_at_fermi_level_per_eV_per_atom": 0.32, "unenhanced_sommerfeld_coefficient_mJ_per_K2_per_mol_of_atoms": 0.76, "density_g_per_cm3": 6.68, "volume_Å3_per_atom": 14.21, "magnetic_order": "none", "dimensions_of_bonding": 3, "is_polar": false, "nearest_neighbours_Å": {"Nb–B": 2.26, "Nb–S": 2.61}, "neighbours": {"Nb": "3 B at 2.26 Å, 3 S at 2.61 Å and 10 Nb (3 at 3.03, 6 at 3.36 and 1 at 3.47 Å) [NbB₃S₃ octahedron, angles 80 to 96°]", "B": "6 Nb at 2.26 Å", "S": "6 Nb at 2.61 Å"}, "lowest_mixture_of_other_formulas": [{"formula": "Nb3S4", "space_group": "P6_3/m", "share_of_atoms": 0.438, "formation_energy_eV_per_atom": -1.303, "structure_is_from": "the Materials Project"}, {"formula": "Nb3B2", "space_group": "P4/mbm", "share_of_atoms": 0.312, "formation_energy_eV_per_atom": -0.713, "structure_is_from": "the Materials Project"}, {"formula": "NbB", "space_group": "Cmcm", "share_of_atoms": 0.25, "formation_energy_eV_per_atom": -0.851, "structure_is_from": "the Materials Project"}], "energy_above_that_mixture_meV_per_atom": -12}, "structure": {"cell": {"a": 3.365, "c": 11.594}, "sites": [["Nb", "4f", "1/3", "2/3", 0.6002], ["B", "2a", 0, 0, 0], ["S", "2c", "1/3", "2/3", 0.25]], "relaxed_in": "r²SCAN", "before_relaxation": {"source": "a calculated one from the Materials Project", "space_group": "P6_3/mmc", "cell": {"a": 3.373, "c": 11.698}, "sites": [["Nb", "4f", "1/3", "2/3", 0.6002], ["B", "2a", 0, 0, 0], ["S", "2c", "1/3", "2/3", 0.25]]}}, "notes_on_the_results": {"notes": ["Through its 3 S, Nb shares a face with 1 Nb, and corners with 12 Nb (Nb–S–Nb 80 to 136°). That count leaves out B.", "No lower state came from starting with parallel spins."]}, "run_times": {"relaxation_and_ground_state": ["r²SCAN single point, 5 runs (8 atoms): from 6 s (363 k-points, light settings) to 11 s (1,125 k-points) on 4 vCPUs (AMD EPYC), summing to 43 s.", "r²SCAN relaxation (8 atoms, 484 k-points, 7 steps): 18 s on 4 vCPUs (AMD EPYC).", "r²SCAN single point with band energies (8 atoms, 576 k-points, bands at 180 k-points): 18 s on 4 vCPUs (AMD EPYC).", "Together these used 5.3 vCPU-minutes."]}}